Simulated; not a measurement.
{"formula": "C13H11AgClN3", "space_group": "P-1", "property": "Bader charges", "method": {"name": "r²SCAN+rVV10, with Bader's analysis of the density", "program": "our DFT code", "known_error": "In our tests on over 100 crystals, our DFT code's and VASP's mean charges of an element differed by 0.01 e in the median, and by about 0.3 e at most, in perchlorates, where our DFT code's match a calculation with all the electrons."}, "notes": ["Sites are numbered by element in the order of the structure's list, and are given only where an element's atoms differ by 0.05 e or more.", "A Bader charge is not an oxidation state: in a salt it's usually smaller, and in an alloy it also counts how the atoms share the space.", "Our own script averages the atoms' charges, and gives any maximum of the density on a bond between two like atoms of a non-metal or metalloid to those atoms.", "The remaining notes are on the crystal's structure and ground state.", "r²SCAN+rVV10 puts Cu's and Ag's filled d levels too high, so such a compound's gap is typically 0.6 to 1.1 eV too narrow, and can close."], "caution": "The crystal's structure or ground state is in some doubt; see the notes after the results.", "values": {"mean_charges_e": {"Ag": 0.46, "C": 0.26, "N": -1.33, "H": 0.08, "Cl": -0.67}, "charges_of_unlike_sites_e": {"C1": 0.32, "C2": 0.86, "C3": -0.02, "C4": 0.4, "C5": 0.34, "C6": -0.04, "C7": 0.0, "C8": -0.02, "C9": 0.56, "C10": 0.02, "C11": -0.03, "C12": 0.95, "C13": -0.01, "N1": -1.38, "N2": -1.34, "N3": -1.28, "H1": 0.09, "H2": 0.06, "H3": 0.08, "H4": 0.08, "H5": 0.13, "H6": 0.03, "H7": 0.1, "H8": 0.09, "H9": 0.1, "H10": 0.04, "H11": 0.08}, "mean_basin_volumes_Å3": {"Ag": 24.2, "C": 10.3, "N": 13.0, "H": 6.1, "Cl": 29.7}}, "structure": {"cell": {"a": 7.319, "b": 8.739, "c": 9.908, "alpha": 80.03, "beta": 72.56, "gamma": 86.67}, "sites": [["Ag", "2i", 0.1154, 0.1346, 0.099], ["C", "2i", 0.0057, 0.7478, 0.4772], ["C", "2i", 0.0985, 0.2063, 0.2911], ["C", "2i", 0.1412, 0.7612, 0.3398], ["C", "2i", 0.1733, 0.3163, 0.4627], ["C", "2i", 0.2173, 0.8899, 0.5588], ["C", "2i", 0.2385, 0.6157, 0.9737], ["C", "2i", 0.2872, 0.3937, 0.5319], ["C", "2i", 0.3076, 0.8382, 0.3145], ["C", "2i", 0.3354, 0.7539, 0.9533], ["C", "2i", 0.3449, 0.9031, 0.4263], ["C", "2i", 0.3241, 0.5038, 0.8905], ["C", "2i", 0.4151, 0.323, 0.2219], ["C", "2i", 0.4981, 0.4657, 0.2098], ["N", "2i", 0.0471, 0.8134, 0.5848], ["N", "2i", 0.2319, 0.2853, 0.3229], ["N", "2i", 0.5059, 0.7853, 0.8568], ["H", "2i", 0.1066, 0.7126, 0.2573], ["H", "2i", 0.0996, 0.5969, 0.0533], ["H", "2i", 0.231, 0.3603, 0.6478], ["H", "2i", 0.2722, 0.8453, 0.0146], ["H", "2i", 0.2326, 0.9371, 0.6491], ["H", "2i", 0.2825, 0.5204, 0.5054], ["H", "2i", 0.2566, 0.3926, 0.9036], ["H", "2i", 0.4251, 0.5519, 0.2735], ["H", "2i", 0.4145, 0.8529, 0.2104], ["H", "2i", 0.4371, 0.3569, 0.5006], ["H", "2i", 0.4776, 0.9643, 0.4034], ["Cl", "2i", 0.1717, 0.1176, 0.8517]], "relaxed_in": "r²SCAN+rVV10", "starting_structure": "a measured one from the Crystallography Open Database"}, "ground_state": {"method": "r²SCAN+rVV10", "program": "our DFT code", "energy_above_hull_meV_per_atom": 255, "magnetic_order": "none"}, "notes_on_the_results": {"notes": ["The remaining notes are on the crystal's structure and ground state.", "The crystal's relaxation moved far from the starting structure.", "Its volume ends 6% smaller than in the measured structure from which it began. The calculation leaves out thermal and zero-point expansion."]}, "run_times": {"this_property": ["Our DFT code, r²SCAN+rVV10 single point with Bader charges (58 atoms, 75 k-points): 45 s on 16 vCPUs (Intel Xeon)."]}}